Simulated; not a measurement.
{"formula": "SbS24I3", "space_group": "R3m", "property": "electric field gradients and quadrupole couplings", "method": {"name": "r²SCAN+rVV10", "program": "dft", "known_error": "In our tests on 74 crystals, 83 quadrupole couplings of various elements lay typically 10% from the measured ones, and within 25% four times in five, though small ones can be far off."}, "notes": ["The gradients are for atoms at rest. Vzz is the tensor's principal value of largest size. A coupling is the size of eQVzz/h, for the isotope's tabulated quadrupole moment Q (Stone, IAEA, INDC(NDS)-0833, 2021). A site's number counts its element's sites in the structure's order.", "Spin–orbit coupling is left out, which can move the gradients at and beside Sb and I. In our tests it moved some heavy elements' by next to nothing, and Bi's in Bi₂Se₃ by over half.", "The remaining notes are on the crystal's structure and ground state.", "In a crystal of molecules, the gap in r²SCAN+rVV10 was typically 35 to 45% narrower than by G₀W₀ in our tests."], "structure": {"cell": {"a": 24.837, "c": 4.33}, "sites": [["Sb", "3a", 0, 0, 0.0201], ["S", "9b", 0.0914, 0.9086, 0.0435], ["S", "9b", 0.2005, 0.7995, 0.0712], ["S", "18c", 0.039, 0.2131, 0.2747], ["S", "18c", 0.0407, 0.4247, 0.7301], ["S", "18c", 0.1175, 0.3681, 0.3007], ["I", "9b", 0.2777, 0.7223, 0.3591]], "relaxed_in": "r²SCAN+rVV10", "starting_structure": "a measured one from the Crystallography Open Database"}, "values": {"sites": {"Sb": {"Vzz_1e21_V_per_m2": -17.2, "asymmetry": 0.0, "isotope": "121Sb", "quadrupole_coupling_size_MHz": 226, "highest_NQR_line_MHz": 67.7}, "S1": {"Vzz_1e21_V_per_m2": -25.4, "asymmetry": 0.56, "isotope": "33S", "quadrupole_coupling_size_MHz": 42.7, "highest_NQR_line_MHz": 22.4}, "S2": {"Vzz_1e21_V_per_m2": -25.5, "asymmetry": 0.56, "isotope": "33S", "quadrupole_coupling_size_MHz": 42.7, "highest_NQR_line_MHz": 22.4}, "S3": {"Vzz_1e21_V_per_m2": -25.9, "asymmetry": 0.55, "isotope": "33S", "quadrupole_coupling_size_MHz": 43.5, "highest_NQR_line_MHz": 22.8}, "S4": {"Vzz_1e21_V_per_m2": -26.0, "asymmetry": 0.55, "isotope": "33S", "quadrupole_coupling_size_MHz": 43.7, "highest_NQR_line_MHz": 22.9}, "S5": {"Vzz_1e21_V_per_m2": -25.9, "asymmetry": 0.55, "isotope": "33S", "quadrupole_coupling_size_MHz": 43.5, "highest_NQR_line_MHz": 22.8}, "I": {"Vzz_1e21_V_per_m2": 69.2, "asymmetry": 0.05, "Vzz_axis": "towards a neighbouring Sb", "isotope": "127I", "quadrupole_coupling_size_MHz": 1152, "highest_NQR_line_MHz": 345}}}, "ground_state": {"method": "r²SCAN+rVV10", "program": "dft", "energy_above_hull_meV_per_atom": 3, "magnetic_order": "none"}, "notes_on_the_results": {"notes": ["Among the atoms of I, Vzz lies along 3 different directions.", "By Löwdin's projections, I's p orbital along the axis of Vzz holds 1.38 electrons, and the two across it 1.90 each on average. These counts move charge from anions to cations, so they compare only between sites with like neighbours, and to about 0.03 electron. In our tests such counts followed large changes of a gradient, but not always those of about 10%."]}, "run_times": {"this_property": ["r²SCAN+rVV10 single point with electric field gradients (28 atoms, 64 k-points): 34 s on 16 vCPUs (Intel Xeon).", "r²SCAN+rVV10 single point (28 atoms, 64 k-points): 53 s on 16 vCPUs (Intel Xeon).", "Together these used 23 vCPU-minutes."]}}